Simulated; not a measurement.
{"formula": "Sr3LaMnCrO8", "space_group": "Amm2", "property": "phonon spectrum", "method": {"name": "harmonic phonons by finite displacements in r²SCAN+U", "program": "The DFT code for the forces and phonopy 4.13 for the interpolation, with our own scripts for the force constants and sums", "known_error": "In our tests of r²SCAN on magnetic insulators, mostly with a U, the highest optical frequency at Γ, without any longitudinal shift, was typically 1% from the measured one and at worst 35% (17 crystals), and the entropy, which lacks the spins' part, up to 22% too low (4)."}, "notes": ["The force constants are from frozen waves at 6 distinct wavevectors, on a superlattice that is at least 10 Å across.", "The LO–TO splitting is from Born charges and ε∞ found by perturbation theory with PBEsol+U, on the crystal as relaxed in PBEsol+U, with a U of 2.8 eV on Cr and 3.9 eV on Mn, so the longitudinal modes and the highest frequency are less sure than the rest.", "The sums over the modes are given whether or not the crystal survives to each temperature, and leave out anharmonicity, thermal expansion and the spins' part.", "The forces are those of its calculated ferrimagnetic order at 0 K.", "An instability between the calculated wavevectors could be missed, as could a weak one to a uniform strain.", "The Debye temperature is that of a Debye spectrum with the same mean frequency, and can lie far from the usual one, which rests on the sound waves.", "The dispersion's lines are in the reciprocal axes of the conventional cell, and run from Γ up to the wave that doubles the primitive cell. A point with * is interpolated, which is least sure for the lowest branches, and can make a real mode imaginary. At ζ = 0 the longitudinal modes have their shift for that direction.", "Wavevectors q are in the reciprocal axes of the conventional cell.", "The remaining notes are on the crystal's structure and ground state.", "In our tests on oxides, the gap in r²SCAN with a U missed measured ones by 0.5 eV on average, and was about as often too wide as too narrow.", "r²SCAN+U can choose the wrong magnetic order, or give one to a crystal that really has none."], "structure": {"cell": {"a": 5.405, "b": 5.415, "c": 12.484}, "sites": [["Sr", "2a", 0, 0, 0], ["Sr", "2a", 0, 0, 0.2856], ["Sr", "2b", 0.5, 0, 0.4975], ["La", "2b", 0.5, 0, 0.7831], ["Mn", "2a", 0, 0, 0.6396], ["Cr", "2b", 0.5, 0, 0.1398], ["O", "2a", 0, 0, 0.4859], ["O", "2a", 0, 0, 0.8005], ["O", "2b", 0.5, 0, 0.3014], ["O", "2b", 0.5, 0, 0.9735], ["O", "8f", 0.2476, 0.2423, 0.6437]], "relaxed_in": "r²SCAN+U (U = 1.7 eV on Mn and 1 eV on Cr)", "starting_structure": "a calculated one from the Materials Project"}, "values": {"has_imaginary_modes": false, "highest_frequency_cm-1": 790, "optical_frequencies_at_gamma_cm-1": [93, 100, 129, 133, 138, 145, 152, 164, 165, 172, 174, 177, 218, 220, 222, 242, 272, 275, 293, 296, 297, 297, 330, 368, 376, 376, 393, 401, 426, 448, 448, 453, 480, 499, 529, 591, 592, 645, 790], "frequencies_at_zone_boundary_cm-1": {"q = (0, 0, 1)": [73, 75, 85, 97, 116, 123, 138, 144, 150, 151, 165, 165, 174, 174, 177, 179, 214, 216, 244, 249, 270, 291, 301, 308, 311, 329, 375, 377, 394, 401, 431, 438, 444, 452, 452, 496, 564, 591, 592, 593, 645, 790], "q = (1/2, 0, 0)": [86, 101, 103, 105, 115, 122, 122, 143, 143, 145, 178, 179, 192, 201, 206, 218, 221, 247, 261, 281, 286, 286, 293, 297, 358, 362, 364, 367, 372, 391, 393, 420, 453, 456, 471, 475, 514, 522, 621, 641, 770, 779], "q = (1/2, 0, 1)": [89, 92, 104, 127, 131, 132, 133, 135, 161, 166, 170, 176, 178, 194, 201, 201, 222, 226, 252, 256, 281, 286, 300, 303, 353, 361, 363, 378, 385, 410, 423, 431, 435, 443, 481, 496, 507, 523, 621, 641, 765, 772], "q = (0, 1/2, 1/2)": [95, 96, 101, 115, 123, 124, 127, 142, 151, 160, 169, 180, 184, 195, 209, 217, 225, 232, 259, 265, 270, 291, 298, 300, 350, 361, 368, 377, 384, 394, 419, 424, 432, 442, 483, 492, 505, 525, 628, 635, 768, 772], "q = (1/2, 1/2, 1/2)": [98, 101, 114, 115, 124, 128, 135, 135, 154, 160, 172, 180, 194, 197, 206, 208, 236, 258, 278, 289, 296, 298, 317, 332, 344, 349, 350, 364, 376, 402, 410, 427, 442, 442, 494, 499, 520, 521, 579, 590, 744, 755]}, "dispersion_cm-1": {"(ζ, 0, 0)": {"ζ = 0": [0, 0, 0, 93, 107, 129, 133, 138, 145, 153, 165, 166, 172, 174, 218, 219, 220, 222, 242, 273, 275, 294, 297, 297, 298, 330, 368, 376, 393, 401, 426, 435, 448, 453, 464, 480, 499, 529, 591, 645, 723, 790], "ζ = 1/4*": [56, 59, 96, 98, 111, 126, 130, 135, 139, 149, 175, 180, 182, 193, 202, 214, 222, 237, 251, 262, 285, 293, 297, 299, 319, 345, 367, 374, 394, 397, 409, 435, 440, 456, 465, 479, 508, 524, 603, 646, 742, 789], "ζ = 1/2": [86, 101, 103, 105, 115, 122, 122, 143, 143, 145, 178, 179, 192, 201, 206, 218, 221, 247, 261, 281, 286, 286, 293, 297, 358, 362, 364, 367, 372, 391, 393, 420, 453, 456, 471, 475, 514, 522, 621, 641, 770, 779]}, "(0, ζ, 0)": {"ζ = 0": [0, 0, 0, 100, 102, 129, 134, 138, 145, 152, 164, 165, 174, 177, 217, 218, 220, 223, 244, 272, 275, 293, 296, 297, 301, 330, 368, 376, 393, 401, 426, 427, 448, 453, 464, 480, 499, 529, 592, 645, 720, 790], "ζ = 1/2*": [94, 94, 104, 116, 117, 130, 131, 141, 142, 165, 170, 180, 181, 196, 208, 218, 223, 238, 251, 266, 280, 290, 296, 299, 351, 361, 373, 378, 382, 386, 419, 425, 436, 446, 470, 492, 509, 526, 628, 635, 766, 775], "ζ = 1": [73, 75, 85, 97, 116, 123, 138, 144, 150, 151, 165, 165, 174, 174, 177, 179, 214, 216, 244, 249, 270, 291, 301, 308, 311, 329, 375, 377, 394, 401, 431, 438, 444, 452, 452, 496, 564, 591, 592, 593, 645, 790]}, "(0, 0, ζ)": {"ζ = 0": [0, 0, 0, 93, 100, 129, 133, 138, 145, 152, 164, 165, 172, 174, 177, 218, 222, 240, 242, 272, 275, 293, 296, 297, 300, 330, 376, 376, 393, 401, 424, 448, 448, 449, 468, 498, 527, 591, 592, 600, 645, 790], "ζ = 1/2*": [47, 47, 88, 89, 102, 127, 127, 142, 142, 147, 165, 170, 172, 174, 191, 194, 206, 230, 249, 260, 282, 284, 301, 303, 305, 330, 375, 376, 397, 398, 418, 446, 450, 456, 461, 491, 546, 591, 593, 597, 645, 790], "ζ = 1": [73, 75, 85, 97, 116, 123, 138, 144, 150, 151, 165, 165, 174, 174, 177, 179, 214, 216, 244, 249, 270, 291, 301, 308, 311, 329, 375, 377, 394, 401, 431, 438, 444, 452, 452, 496, 564, 591, 592, 593, 645, 790]}}, "density_of_states": {"bin_width_cm-1": 40, "percent_of_modes": [0, 1, 9, 12, 12, 7, 7, 9, 5, 8, 7, 5, 5, 2, 1, 2, 1, 0, 2, 3]}, "mean_frequency_cm-1": 315, "mean_frequency_by_element_cm-1": {"Sr": 151, "La": 135, "Mn": 348, "Cr": 321, "O": 394}, "debye_temperature_of_the_mean_frequency_K": 604, "widest_gap_cm-1": 0, "zero_point_energy_meV_per_atom": 58.5, "vibrational_free_energy_meV_per_atom": {"50 K": 58, "100 K": 57, "200 K": 47, "298 K": 29, "600 K": -65, "1000 K": -245}, "vibrational_entropy_J_per_K_mol_atoms": {"50 K": 1.2, "100 K": 5.1, "200 K": 14.0, "298 K": 21.4, "600 K": 36.9, "1000 K": 49.1}, "isochoric_heat_capacity_J_per_K_mol_atoms": {"50 K": 3.1, "100 K": 9.0, "200 K": 16.6, "298 K": 20.2, "600 K": 23.5, "1000 K": 24.4}, "isochoric_specific_heat_at_298_K_J_per_g_K": 0.443, "mean_on_site_force_constant_N_per_m": {"Sr": 132, "La": 185, "Mn": 458, "Cr": 358, "O": 172}, "rms_displacement_along_one_axis_at_298_K_Å": {"Sr": 0.071, "La": 0.068, "Mn": 0.053, "Cr": 0.055, "O": 0.082}, "rms_displacement_along_one_axis_at_0_K_Å": {"Sr": 0.037, "La": 0.033, "Mn": 0.034, "Cr": 0.035, "O": 0.058}, "rms_displacement_by_axis_at_298_K_Å": {"Sr": {"a": 0.074, "b": 0.074, "c": 0.064}, "La": {"a": 0.071, "b": 0.074, "c": 0.057}, "Mn": {"a": 0.05, "b": 0.051, "c": 0.06}, "Cr": {"a": 0.052, "b": 0.051, "c": 0.061}, "O": {"a": 0.082, "b": 0.083, "c": 0.08}}}, "ground_state": {"method": "r²SCAN+U", "program": "dft", "energy_above_hull_meV_per_atom": 0, "magnetic_order": "ferrimagnetic"}, "notes_on_the_results": {"notes": ["The optical frequencies at Γ are without the shift of the longitudinal modes, which takes none above the highest.", "The zone's boundary is listed only where a wave doubles the cell. The softest mode there has 60% of its kinetic energy on La, 17% on Sr and 14% on O, and moves the atoms mostly along b. La moves furthest.", "The spectrum has no gap wider than 6 cm⁻¹."]}, "run_times": {"this_property": ["r²SCAN+U single point (14 atoms, 128 k-points, spin-polarised): 49 s on 4 vCPUs (AMD EPYC).", "r²SCAN+U single point, 112 runs (spin-polarised): from 14 s (14 atoms, 128 k-points) to 58 s (28 atoms, 64 k-points) on 16 vCPUs (AMD EPYC), summing to 72 min.", "PBEsol+U single point, 2 runs (14 atoms, spin-polarised): 19 s (75 k-points) and 36 s (200 k-points) on 4 vCPUs (AMD EPYC).", "PBEsol+U relaxation (14 atoms, 75 k-points, spin-polarised, 6 steps): 12 s on 16 vCPUs (AMD EPYC).", "PBEsol+U single point with band energies (14 atoms, 200 k-points, bands at 64 k-points, spin-polarised): 21 s on 16 vCPUs (AMD EPYC).", "PBEsol+U single point with band energies (14 atoms, 200 k-points, bands at 9 k-points, spin-polarised): 32 s on 4 vCPUs (AMD EPYC).", "PBEsol+U DFPT permittivity and Born charges with their ground state (14 atoms, 96 k-points, further k-points of its own for the field's response, spin-polarised): 38 s on 16 vCPUs (AMD EPYC).", "phonopy, phonon spectrum and thermal properties from given force constants (14 atoms): 9 s on 4 vCPUs (Intel Xeon).", "phonopy, phonon density of states from given force constants (14 atoms): 5 s on 4 vCPUs (Intel Xeon).", "phonopy, phonon dispersion from given force constants (14 atoms): 2 s on 4 vCPUs (Intel Xeon).", "Together these used 20 vCPU-hours."]}}